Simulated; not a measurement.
{"formula": "PdPt14Ge", "space_group": "Cmmm", "property": "relaxed structure and formation energy", "method": {"name": "r²SCAN", "program": "our DFT code", "known_error": "On alloys and other crystals with few anions or none in our tests, it missed measured formation enthalpies by 0.05 eV per atom and volumes by 1.5% on average. Its competing phases and elements may have used any of our builds. Put on one zero, their energies agreed within 0.13 meV per atom in nine of ten, but about one magnetic run in fifty ended in another state."}, "notes": ["A learned potential took the relaxation's first steps, and DFT finished it. No distortion of lower symmetry was looked for, except any that an order of spins or orbitals brings, so the crystal may be unstable against one.", "The values with spin–orbit coupling rest on a further run, with no atom moved. All the others leave it out. In our tests on six compounds, our DFT code and VASP differed by 0.01 eV per atom on average in the coupling's effect on the formation energy.", "The hull is built from a list of measured and predicted phases of these elements, in the same method. Most of those were relaxed by a learned potential and then loosely by DFT, which in a few left the potential's cell as it was.", "In our tests the cohesive energies of 22 transition metals missed by 0.4 eV per atom on average, and a compound carries its elements' errors in proportion.", "The states at the Fermi level are averaged over about 0.1 eV.", "A label such as Pt1 counts that element's sites, in the structure's order.", "The formation energy is relative to fcc Pd (ferromagnetic in r²SCAN, unlike the real metal; the moments lower that metal by about 10 meV per Pd atom), fcc Pt and diamond Ge.", "Our list of phases has no other structure of this formula, so none was compared."], "structure": {"cell": {"a": 5.435, "b": 9.522, "c": 9.531}, "sites": [["Pd", "2a", 0, 0, 0], ["Pt", "2c", 0.5, 0, 0.5], ["Pt", "2d", 0, 0, 0.5], ["Pt", "4e", 0.25, 0.25, 0], ["Pt", "4f", 0.25, 0.25, 0.5], ["Pt", "8n", 0, 0.2476, 0.2499], ["Pt", "8o", 0.2535, 0, 0.2449], ["Ge", "2b", 0.5, 0, 0]], "relaxed_in": "r²SCAN", "before_relaxation": {"source": "a calculated one from the Alexandria database", "space_group": "Cmmm", "cell": {"a": 5.506, "b": 9.599, "c": 9.58}, "sites": [["Pd", "2a", 0, 0, 0], ["Pt", "2c", 0.5, 0, 0.5], ["Pt", "2d", 0, 0, 0.5], ["Pt", "4e", 0.25, 0.25, 0], ["Pt", "4f", 0.25, 0.25, 0.5], ["Pt", "8n", 0, 0.2473, 0.2499], ["Pt", "8o", 0.254, 0, 0.2452], ["Ge", "2b", 0.5, 0, 0]]}}, "values": {"formation_energy_eV_per_atom": -0.062, "energy_above_hull_meV_per_atom": 31, "cohesive_energy_eV_per_atom": 5.53, "band_gap_eV": 0.0, "states_at_fermi_level_per_eV_per_atom": 1.01, "unenhanced_sommerfeld_coefficient_mJ_per_K2_per_mol_of_atoms": 2.37, "density_g_per_cm3": 19.59, "volume_Å3_per_atom": 15.41, "magnetic_order": "none", "formation_energy_with_spin_orbit_eV_per_atom": -0.047, "band_gap_with_spin_orbit_eV": 0.0, "states_at_fermi_level_with_spin_orbit_per_eV_per_atom": 1.0, "dimensions_of_bonding": 3, "is_polar": false, "nearest_neighbours_Å": {"Pt–Pt": 2.68, "Pt–Ge": 2.69, "Pd–Pt": 2.71}, "neighbours": {"Pd": "8 Pt (4 at 2.71 and 4 at 2.74 Å) and 2 Ge at 2.72 Å", "Pt1, Pt2, Pt4 and Pt5": "10 Pt at 2.72 to 2.79 Å", "Pt3": "6 Pt (2 at 2.72 and 4 at 2.74 Å), 2 Pd at 2.74 Å and 2 Ge at 2.74 Å", "Pt6": "8 Pt at 2.68 to 2.79 Å, 1 Ge at 2.69 Å and 1 Pd at 2.71 Å", "Ge": "8 Pt (4 at 2.69 and 4 at 2.74 Å) and 2 Pd at 2.72 Å"}, "lowest_mixture_of_other_formulas": [{"formula": "Pt", "share_of_atoms": 0.812}, {"formula": "PdPtGe", "space_group": "P-62m", "share_of_atoms": 0.188, "formation_energy_eV_per_atom": -0.497, "structure_is_from": "Alexandria"}], "energy_above_that_mixture_meV_per_atom": 31}, "notes_on_the_results": {"notes": ["No lower state came from starting with parallel or opposed spins."]}, "run_times": {"relaxation_and_ground_state": ["The learned potential PET-MAD, first guess at the structure, which DFT may not use (16 atoms): 14 s on 4 vCPUs (AMD EPYC).", "Our DFT code, r²SCAN single point, 2 runs (16 atoms): 30 s (144 k-points, light settings) and 67 s (48 k-points, spin-polarised) on 4 vCPUs (Intel Xeon).", "Our DFT code, r²SCAN single point, 19 runs (16 atoms): from 13 s to 75 s (both of those: 144 k-points, spin-polarised, light settings) on 16 vCPUs (Intel Xeon), summing to 8.3 min.", "Our DFT code, r²SCAN relaxation, 2 runs (16 atoms): 22 s (180 k-points, 5 steps) and 65 s (864 k-points, 4 steps) on 16 vCPUs (Intel Xeon).", "Our DFT code, r²SCAN single point with band energies (16 atoms, 180 k-points, bands at 154 k-points): 37 s on 16 vCPUs (Intel Xeon).", "Our DFT code, r²SCAN single point with density of states (16 atoms, 81 k-points, 648-point k-mesh for the density of states): 27 s on 16 vCPUs (Intel Xeon).", "Our DFT code, r²SCAN+SOC single point with density of states (16 atoms, 81 k-points, 648-point k-mesh for the density of states): 1.9 min on 16 vCPUs (Intel Xeon).", "Together these used 3.5 vCPU-hours."]}}